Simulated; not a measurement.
{"formula": "V2Pd8Au", "space_group": "C2/m", "property": "Mössbauer parameters", "of": {"nucleus": "197Au"}, "method": {"name": "r²SCAN", "program": "dft", "known_error": "Those of linear gold(I) were 11 to 38% too small, and those of square-planar gold(III) up to 1.9 mm/s off, most of all where the measured one is near zero. These runs use the DFT code's usual PAW data, as the ground state did."}, "notes": ["The hyperfine field rests on the calculated magnetic order, leaves out its orbital and dipolar parts, which can be as large, and isn't given as a value. It has hardly been tested at this nucleus, and may be several times off.", "Spin–orbit coupling is left out, which can move the gradients at and beside Au. In our tests it moved some heavy elements' by next to nothing, and Bi's in Bi₂Se₃ by over half.", "The gradients are those of the magnetic state, whose order, uneven filling of the orbitals or slight distortion can give a site a gradient or an asymmetry that the structure's symmetry forbids.", "The remaining notes are on the crystal's structure and ground state.", "r²SCAN can give a metal moments that are too large, or that the real one lacks, and can choose the wrong order."], "caution": "The crystal's structure or ground state is in some doubt; see the notes after the results.", "structure": {"cell": {"a": 13.977, "b": 3.933, "c": 6.199, "beta": 105.75}, "sites": [["V", "4i", 0.2746, 0, 0.3545], ["Pd", "4i", 0.0992, 0, 0.4623], ["Pd", "4i", 0.1832, 0, 0.914], ["Pd", "4i", 0.3545, 0, 0.7958], ["Pd", "4i", 0.4514, 0, 0.2756], ["Au", "2a", 0, 0, 0]], "relaxed_in": "r²SCAN", "starting_structure": "a calculated one from the Alexandria database"}, "values": {"sites": {"Au": {"isomer_shift_mm_per_s": null, "quadrupole_splitting_mm_per_s": -0.52, "Vzz_1e21_V_per_m2": -4.66, "asymmetry": 0.52, "Vzz_axis": "at 26° to its shortest bond (to Pd)", "contact_hyperfine_field_T": null}}}, "ground_state": {"method": "r²SCAN", "program": "dft", "energy_above_hull_meV_per_atom": 16, "magnetic_order": "antiferromagnetic", "kind_of_order_is_decided_in_this_method": false}, "notes_on_the_results": {"notes": ["The parameters are for atoms at rest. Velocities are for the γ ray of 77.3 keV. The splitting has the sign of eQVzz, for the ground level's tabulated quadrupole moment Q of +547 mb (Stone, IAEA, INDC(NDS)-0833, 2021).", "At Au the isomer shift comes out as +1.49 mm/s.", "At Au the calculation gives a contact hyperfine field of zero.", "By Löwdin's projections in the DFT code, Au's d orbitals hold 9.71 electrons, and dxy + dx²−y² − (dxz + dyz)/2 − dz² is +0.02, with z along the axis of Vzz. These counts move charge from anions to cations, so they compare only between sites with like neighbours, and to about 0.03 electron. A positive imbalance makes Vzz more positive, but uneven p orbitals, which aren't counted, often outweigh it.", "The isomer shift is against a source in Pt, from the density at the nucleus by a straight line that is fitted to the measured shifts of 12 sites. It misses those by nearly a fifth of their range, so the shift isn't given as a value.", "The remaining notes are on the crystal's structure and ground state.", "The magnetic order is undecided, since the lowest states are too close to rank with confidence."]}, "run_times": {"this_property": ["r²SCAN single point with electric field gradients (22 atoms, 640 k-points, spin-polarised): 11 min on 16 vCPUs (Intel Xeon).", "r²SCAN single point with electric field gradients on a coarser k-mesh as a check (22 atoms, 320 k-points, spin-polarised): 5.2 min on 16 vCPUs (Intel Xeon).", "r²SCAN single point (22 atoms, 320 k-points, spin-polarised): 3.0 min on 16 vCPUs (Intel Xeon).", "Together these used 5.1 vCPU-hours."]}}